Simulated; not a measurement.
{"formula": "C5H6N4O", "space_group": "P2_1", "property": "band gap", "method": {"name": "HSE06, without phonons or spin–orbit coupling, but for the values that name the coupling", "program": "dft", "known_error": ""}, "notes": ["Coordinates of k are in the reciprocal axes of the conventional cell."], "structure": {"cell": {"a": 3.581, "b": 10.426, "c": 14.849, "beta": 93.48}, "sites": [["C", "2a", 0.007, 0, 0.3507], ["C", "2a", 0.1042, 0.8212, 0.4367], ["C", "2a", 0.1345, 0.2496, 0.9344], ["C", "2a", 0.1569, 0.1734, 0.011], ["C", "2a", 0.1631, 0.558, 0.7323], ["C", "2a", 0.1877, 0.0731, 0.4194], ["C", "2a", 0.2681, 0.8947, 0.5062], ["C", "2a", 0.391, 0.0901, 0.8534], ["C", "2a", 0.4138, 0.0134, 0.9311], ["C", "2a", 0.4789, 0.5455, 0.2336], ["H", "2a", 0.0191, 0.3461, 0.9357], ["H", "2a", 0.0578, 0.3182, 0.3035], ["H", "2a", 0.0564, 0.2063, 0.0745], ["H", "2a", 0.0775, 0.7179, 0.4434], ["H", "2a", 0.2288, 0.1753, 0.4105], ["H", "2a", 0.2717, 0.3831, 0.7902], ["H", "2a", 0.3183, 0.2028, 0.7001], ["H", "2a", 0.3669, 0.8531, 0.5702], ["H", "2a", 0.4368, 0.5156, 0.8533], ["H", "2a", 0.4792, 0.8051, 0.8046], ["H", "2a", 0.5049, 0.5846, 0.3678], ["H", "2a", 0.4705, 0.4174, 0.0707], ["O", "2a", 0.1929, 0.4006, 0.3165], ["O", "2a", 0.3664, 0.7193, 0.8176], ["N", "2a", 0.0285, 0.3731, 0.6407], ["N", "2a", 0.1914, 0.6827, 0.7349], ["N", "2a", 0.2516, 0.2087, 0.8557], ["N", "2a", 0.299, 0.0544, 0.0093], ["N", "2a", 0.2937, 0.4794, 0.7981], ["N", "2a", 0.3149, 0.0213, 0.497], ["N", "2a", 0.3152, 0.4338, 0.2321], ["N", "2a", 0.4769, 0.1229, 0.6946]], "relaxed_in": "r²SCAN+rVV10", "starting_structure": "a measured one from the Crystallography Open Database"}, "values": {"band_gap_eV": 3.17, "gap_type": "indirect", "valence_top_at": "Γ", "conduction_bottom_at": "zone-boundary point k = (0.5, 0, 0)", "least_direct_gap_eV": 3.26, "least_direct_gap_at": "zone-boundary point k = (0.5, 0, 0)", "band_gap_with_spin_orbit_eV": 3.17}, "ground_state": {"method": "r²SCAN+rVV10", "program": "dft", "energy_above_hull_meV_per_atom": 293, "band_gap_eV": 2.24, "magnetic_order": "none"}, "notes_on_the_results": {"notes": ["Spin–orbit coupling doesn't change the gap in r²SCAN on this structure, and so is taken not to change HSE06's.", "The remaining notes are on the crystal's structure and ground state.", "Its volume ends 8% smaller than in the measured structure from which it began. The calculation leaves out thermal and zero-point expansion.", "Another structure of this formula, a measured one (COD 2239991) in space group P2_1/c, made of separate C₅H₆ON₄ molecules whose atoms are bonded differently, lies 11 meV per atom below the crystal."]}, "run_times": {"this_property": ["HSE06 single point with band energies (64 atoms, 24 k-points, bands at 4 k-points): 64 s on 32 vCPUs (Intel Xeon).", "r²SCAN single point, 2 runs (64 atoms): 17 s (20 k-points) and 41 s (72 k-points) on 16 vCPUs (Intel Xeon).", "r²SCAN single point with band energies, 3 runs (64 atoms, 20 k-points): from 12 s (bands at 10 k-points) to 74 s (bands at 63 k-points) on 16 vCPUs, summing to 1.7 min.", "r²SCAN+SOC single point with band energies (64 atoms, 20 k-points, with a search for the band edges over many further k-points): 5.7 min on 16 vCPUs (Intel Xeon).", "Together these used 2.8 vCPU-hours.", "Of these, the runs added for a study of the band edges with spin–orbit coupling (methods run: r²SCAN, r²SCAN+SOC) used 2.2 vCPU-hours.", "A calculation may also rest on runs that weren't added for it."]}}